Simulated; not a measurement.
{"material": "amorphous Y₄₄Zr₃₆Ta₂₀ oxide", "family": "amorphous high-κ oxides", "design": {"base": "Y", "second": "Zr", "second_percent": 36, "third": "Ta", "third_percent": 20, "fourth": null, "fourth_percent": 0, "nitrogen": 0}, "nominal_atomic_percent": {"O": 65.28, "Ta": 6.94, "Y": 15.28, "Zr": 12.5}, "method": "One cell of this glass, which learned potentials quenched from the melt and DFT then relaxed. One cell's values scatter about the glass's. Springs kept the hot anions from pairing. So fast a quench leaves more disorder than a real glass has, and the composition may really crystallise or unmix. VASP then calculated the cells in r²SCAN+rVV10 at one k-point, without spin. A cell counts as relaxed if no force is over 0.15 eV/Å. A learned potential proposes how the ions follow a strain or a field, and directions in which it slides are pinned. That can leave one cell's modulus a fifth too high. The moduli are Voigt's averages, an upper bound. Neighbours are counted within 1.32 times the cation's usual distance to its three nearest anions, and their means are over the cations. The mean bond length averages each kind of bond's median. The formation energy is from the elements' crystals and molecules, whose runs had their own cutoff and k-meshes, with no correction. The electrons' responses are plain r²SCAN's. The spectrum is of independent electrons on a finer mesh, with the empty bands raised by HSE06's shift. Tauc's line is fitted where α is 30,000 to 200,000 per cm, and no gap is given where it ends well below the cells' lowest transitions. The index is at 633 nm, from ε∞ in a finite field, with that spectrum's dispersion.", "check_against_measurements": {"summary": "Against measurements on dense films and bulk glasses of oxides and oxynitrides, this method's mean error, and its root-mean-square error in a change, were: density 1% low and 5% (45 cases); Young's modulus 18% low and 21% (29 cases); index 1% high and 3% (34 cases); dielectric constant κ 3% low and 37% (76 cases); Tauc gap 13% low and 23% (31 cases, and 1 with no value). Over amorphous materials of all sorts, they were 1% high and 2% for 50 bond lengths, and 1% high and 13% for 53 coordination numbers. No formation energy or thermal conductivity was compared.", "properties": {"density": {"bar": "met", "least_change_taken_as_resolved": "12%"}, "Young's modulus": {"bar": "missed, with an error in a change of 21% (23% among films), against a bar of 11% and 64% for predicting no change", "least_change_taken_as_resolved": "26%"}, "refractive index": {"bar": "missed, with an error in a change of 4.1% among films, against a bar of 3.5% and 19% for predicting no change", "least_change_taken_as_resolved": "7%"}, "dielectric constant κ": {"bar": "missed, with an error in a change of 37% (45% among films), against a bar of 15% and 90% for predicting no change", "least_change_taken_as_resolved": "57%"}, "Tauc gap": {"bar": "missed, with an error in a change of 23%, against a bar of 9% and 39% for predicting no change", "least_change_taken_as_resolved": "26%"}, "mean bond length": {"bar": "missed, with an error in a change of 2.7% among films, against a bar of 2% and 22% for predicting no change", "least_change_taken_as_resolved": "4%"}, "mean coordination number": {"bar": "missed, with an error in a change of 13% (15% among films), against a bar of 10% and 69% for predicting no change", "least_change_taken_as_resolved": "17%"}}}, "known_limit": "In the comparison with measurements, five of nine films with much La or Zr had a calculated κ of 1.6 to 1.8 times the measured one, though two of LaLuO₃ had a third too little. So a rise in κ that comes from adding either may not be real.", "atoms_in_the_cell": {"O": 64, "Ta": 7, "Y": 15, "Zr": 12}, "density_g_per_cm3": 6.168, "youngs_modulus_gpa": 133.005, "mean_coordination": 6.441, "mean_bond_length_angstrom": 2.186, "formation_energy_ev_per_atom": -3.65, "bulk_modulus_gpa": 122.647, "shear_modulus_gpa": 50.409, "failures": [], "structure_from_the_learned_potential": {"cubic_cell_side_angstrom": 10.844, "positions_angstrom": {"O": [[2.638, 6.607, 8.724], [3.482, 1.499, 0.317], [8.22, 6.983, 3.023], [5.261, 7.315, 7.853], [5.416, 5.208, 0.765], [0.191, 9.88, 7.945], [10.079, 4.442, 6.114], [10.343, 7.601, 8.314], [5.661, 6.89, 2.782], [8.89, 3.811, 8.499], [7.555, 0.955, 1.128], [10.28, 9.211, 10.481], [0.445, 9.916, 5.347], [4.526, 3.552, 4.457], [6.46, 2.731, 9.455], [3.9, 0.616, 8.365], [5.328, 2.61, 1.956], [8.041, 4.012, 0.715], [7.182, 7.331, 5.609], [5.049, 2.665, 6.8], [1.74, 3.595, 4.627], [0.135, 9.666, 2.438], [7.99, 1.89, 3.727], [8.645, 6.648, 0.307], [10.37, 0.934, 3.934], [3.559, 9.912, 1.15], [3.33, 4.914, 6.624], [8.414, 9.297, 1.49], [1.958, 2.971, 7.451], [2.487, 3.88, 10.13], [2.95, 9.378, 6.729], [6.051, 7.665, 0.224], [1.767, 10.763, 9.817], [0.491, 6.689, 10.73], [2.859, 1.179, 5.649], [4.917, 8.567, 4.774], [3.233, 6.913, 0.735], [9.892, 6.965, 5.129], [10.084, 1.543, 1.287], [6.864, 4.584, 3.177], [2.937, 9.961, 3.805], [5.811, 9.577, 2.378], [5.663, 10.779, 10.193], [6.01, 9.799, 6.939], [7.441, 1.525, 6.507], [3.664, 8.755, 9.627], [0.61, 4.912, 8.421], [8.516, 0.447, 9.007], [7.199, 4.307, 5.819], [4.593, 4.926, 9.047], [10.819, 2.279, 9.32], [7.605, 8.786, 9.21], [1.479, 7.097, 6.132], [0.572, 3.821, 1.199], [5.281, 0.851, 4.432], [10.617, 1.648, 6.683], [3.358, 6.288, 4.047], [9.811, 4.645, 3.551], [7.697, 6.333, 8.12], [1.823, 1.286, 2.661], [0.908, 6.57, 2.565], [3.172, 4.31, 1.886], [8.219, 9.931, 4.099], [8.747, 9.205, 6.926]], "Ta": [[1.123, 10.598, 3.672], [3.662, 10.602, 10.143], [10.548, 3.328, 7.555], [6.971, 8.021, 7.426], [2.542, 4.744, 8.432], [9.349, 9.612, 8.914], [3.18, 3.071, 5.766]], "Y": [[1.266, 1.965, 0.178], [4.627, 3.356, 10.758], [0.916, 5.704, 4.583], [4.064, 0.806, 2.466], [3.627, 7.223, 6.23], [0.107, 2.88, 3.089], [1.365, 8.366, 9.518], [10.075, 7.743, 1.534], [3.865, 8.211, 2.582], [9.086, 0.345, 5.736], [9.579, 5.905, 9.356], [6.583, 4.36, 7.927], [6.131, 0.908, 8.218], [1.721, 0.531, 7.507], [8.766, 2.273, 10.221]], "Zr": [[8.488, 5.493, 4.721], [7.25, 2.824, 2.097], [8.99, 0.177, 2.412], [4.603, 5.018, 3.0], [10.722, 8.231, 6.397], [6.896, 8.41, 3.829], [7.16, 5.992, 1.42], [4.511, 6.851, 10.011], [6.36, 2.488, 5.15], [4.362, 10.289, 5.699], [6.68, 9.546, 0.538], [1.677, 5.475, 1.072]]}}, "structure_relaxed_by_dft": {"cubic_cell_side_angstrom": 10.83, "positions_angstrom": {"O": [[2.639, 6.606, 8.703], [3.479, 1.498, 0.323], [8.213, 6.974, 3.022], [5.256, 7.295, 7.861], [5.406, 5.208, 0.745], [0.181, 9.866, 7.937], [10.039, 4.448, 6.105], [10.323, 7.597, 8.319], [5.656, 6.882, 2.776], [8.869, 3.801, 8.481], [7.543, 0.944, 1.128], [10.273, 9.209, 10.49], [0.435, 9.912, 5.354], [4.525, 3.528, 4.434], [6.449, 2.725, 9.447], [3.891, 0.613, 8.342], [5.332, 2.612, 1.957], [8.045, 4.024, 0.704], [7.159, 7.315, 5.598], [5.023, 2.639, 6.78], [1.738, 3.59, 4.617], [0.138, 9.653, 2.451], [7.978, 1.896, 3.731], [8.635, 6.662, 0.302], [10.352, 0.94, 3.937], [3.515, 9.895, 1.15], [3.346, 4.906, 6.603], [8.402, 9.276, 1.517], [1.967, 2.972, 7.438], [2.474, 3.872, 10.121], [2.931, 9.366, 6.737], [6.052, 7.659, 0.224], [1.756, 10.755, 9.794], [0.486, 6.677, 10.71], [2.833, 1.166, 5.616], [4.911, 8.555, 4.762], [3.23, 6.908, 0.716], [9.887, 6.966, 5.11], [10.066, 1.551, 1.286], [6.859, 4.579, 3.164], [2.935, 9.938, 3.815], [5.786, 9.571, 2.359], [5.648, 10.772, 10.188], [5.991, 9.768, 6.941], [7.436, 1.532, 6.513], [3.664, 8.746, 9.615], [0.613, 4.907, 8.398], [8.49, 0.439, 9.007], [7.161, 4.311, 5.801], [4.576, 4.9, 9.023], [10.805, 2.291, 9.305], [7.592, 8.767, 9.208], [1.482, 7.085, 6.133], [0.556, 3.828, 1.2], [5.28, 0.84, 4.433], [10.615, 1.649, 6.67], [3.364, 6.273, 4.042], [9.808, 4.648, 3.541], [7.694, 6.319, 8.11], [1.822, 1.287, 2.653], [0.938, 6.574, 2.554], [3.172, 4.3, 1.879], [8.198, 9.928, 4.105], [8.722, 9.176, 6.928]], "Ta": [[1.127, 10.596, 3.684], [3.651, 10.591, 10.132], [10.538, 3.333, 7.543], [6.969, 8.015, 7.411], [2.556, 4.736, 8.416], [9.339, 9.591, 8.92], [3.186, 3.06, 5.755]], "Y": [[1.259, 1.96, 0.188], [4.622, 3.346, 10.741], [0.934, 5.705, 4.569], [4.069, 0.799, 2.467], [3.631, 7.21, 6.225], [0.113, 2.883, 3.095], [1.371, 8.35, 9.511], [10.07, 7.729, 1.546], [3.844, 8.192, 2.568], [9.076, 0.342, 5.744], [9.563, 5.888, 9.357], [6.588, 4.353, 7.912], [6.114, 0.91, 8.21], [1.712, 0.529, 7.5], [8.753, 2.272, 10.201]], "Zr": [[8.482, 5.491, 4.717], [7.256, 2.823, 2.083], [8.983, 0.178, 2.419], [4.612, 5.007, 2.99], [10.714, 8.22, 6.394], [6.877, 8.404, 3.814], [7.156, 5.988, 1.413], [4.522, 6.843, 9.987], [6.363, 2.48, 5.133], [4.345, 10.273, 5.693], [6.691, 9.541, 0.527], [1.681, 5.463, 1.053]]}}, "run_times": ["melt and quench on the learned potential PET-MAD-S 1.6 (with VASP's single points, to correct its pressure), 6 runs (98 to 101 atoms): 6,277 to 9,563 s each on 4 vCPUs (AMD EPYC).", "r²SCAN+rVV10 relaxation in VASP, 6 runs (98 to 101 atoms): 315 to 817 s each on 16 vCPUs (AMD EPYC, Intel Xeon).", "r²SCAN response to a field in VASP, 4 runs (98 to 101 atoms): 1,273 to 3,296 s each on 16 vCPUs (AMD EPYC, Intel Xeon).", "r²SCAN+rVV10 force constants in VASP, 4 runs (98 to 101 atoms): 484 to 949 s each on 16 vCPUs (AMD EPYC).", "r²SCAN+rVV10 elastic constants in VASP, 6 runs (98 to 101 atoms): 703 to 3,367 s each on 16 vCPUs (AMD EPYC, Intel Xeon).", "HSE06 levels in VASP, 4 runs (98 to 101 atoms): 220 to 342 s each on 16 vCPUs (AMD EPYC, Intel Xeon).", "r²SCAN optical spectrum in VASP, 4 runs (98 to 101 atoms): 616 to 1,073 s each on 16 vCPUs (AMD EPYC, Intel Xeon)."]}